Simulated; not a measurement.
{"molecule": "NbOBr3", "what": "The cross section and rate for the ionisation of tribromooxoniobium by electrons, with its polarisability, in the gas", "formula": "Br3NbO", "about": "Each species is calculated as one molecule in vacuum, in its lowest form found. Molecules are chosen to fill series, and some have never been made.", "series": ["The ions of MOBr3, in the gas", "The ions of Nb(O)X3, in the gas", "The ions of NbOBrₙ, in the gas"], "method": {"structure": "The lowest form found of the neutral, a singlet, from starts that the learned potential OrbMol-v2 proposed. It was relaxed in ωB97X-D3(BJ), in PySCF.", "cross_section": "The binary-encounter-Bethe (BEB) model of Kim and Rudd (Phys. Rev. A 50, 3954), a formula with no fitted constant, on the binding and kinetic energies of Hartree–Fock orbitals from PySCF 2.15.1. Those are in def2-TZVP. The level with the largest share (94%) of the orbital that ωB97X-D3(BJ)'s ion lacks is moved to ωB97M-V's vertical ionisation energy, as is any that lies above that, and the others keep Hartree–Fock's energies, which are often too deep. The rates depend strongly on those levels, so they're rougher than the peak. It's the total over all the ions that a collision gives, but leaves out excitation followed by autoionisation. Orbitals of like energies are listed together. Atoms beyond Ne have that basis uncontracted, and SBKJC core potentials, after Huo and Kim (Chem. Phys. Lett. 319, 576). Ionisation from those cores is left out.", "on_G₀W₀'s_levels": "The same sum, on ωB97X-D3(BJ)'s orbitals in that basis, with their binding energies from PySCF's G₀W₀ (density-fitted, by analytic continuation), and with no level moved. Each estimates a band of the photoelectron spectrum, without spin–orbit coupling, though beyond about 20 eV a real band often breaks up into satellites. Levels that DFT puts deeper than 40 eV only keep DFT's energies, and are marked so. A level's make-up is Löwdin's, in the free atoms' orbitals.", "dipole_and_polarisability": "ωB97M-V without its VV10 term, in PySCF, with all electrons in x2c-TZVPPall and diffuse functions. The polarisability is the electronic part alone, from the dipole in small static fields."}, "checks_against_measurements": ["On 1 measured peak cross section of a transition metal's compound, BEB on Hartree–Fock's levels is off by 0.30 Å² (2.0%), but that is too few to judge. BEB on G₀W₀'s levels is off by 9.7%.", "The rates, and the cross sections away from the peak, aren't checked.", "On 23 measured first photoelectron bands of transition metals' compounds (mostly closed shells), G₀W₀ is off by a mean of 0.25 eV (2.6%) and at most 0.7 eV, which passes the limit of 5% that was set beforehand. Their deeper levels aren't checked.", "On 16 measured polarisabilities (of hydrides, halides, three metallocenes and OsO4), ωB97M-V is off by a mean of 0.31 Å³ (3.6%), which passes the limit of 6% that was set beforehand, as do its trends. It had no case like this one, so this counts as unchecked."], "vertical_ionisation_energy_eV": {"ωB97M-V": 11.0, "PBE0-D3(BJ)": 10.65, "r²SCAN-D4": 10.5, "B2GP-PLYP-D3(BJ)": 10.81, "CCSD(T)": 10.94}, "Hartree–Fock_orbitals_[binding_eV,kinetic_eV,electrons]": [[11.8, 18.7, 2, "moved to the ionisation energy"], [12.0, 21.5, 4], [12.5, 20.6, 2], [12.9, 19.6, 4], [13.8, 24.4, 4], [14.1, 20.9, 2], [15.7, 48.8, 4], [16.1, 61.5, 2], [28.6, 14.4, 6], [33.9, 82.8, 2], [49.9, 45.7, 4], [51.2, 45.5, 2], [79.6, 31.0, 2], [561.1, 794.6, 2]], "BEB_cross_section_Å²": {"12 eV": 0.139, "15 eV": 2.01, "20 eV": 6.05, "30 eV": 11.0, "50 eV": 14.8, "70 eV": 15.5, "100 eV": 14.9, "200 eV": 11.7, "500 eV": 6.78, "1000 eV": 4.1}, "its_peak": {"eV": 70, "Å²": 15.5}, "BEB_rate_coefficient_for_Maxwellian_electrons_m³_per_s": {"kT = 2 eV": {"value": 2.6e-16, "with_the_methods'_highest_and_lowest_ionisation_energies": [2.6e-16, 2.9e-16]}, "kT = 3 eV": {"value": 2.7e-15, "with_the_methods'_highest_and_lowest_ionisation_energies": [2.7e-15, 2.9e-15]}, "kT = 5 eV": {"value": 2e-14, "with_the_methods'_highest_and_lowest_ionisation_energies": [2e-14, 2.1e-14]}, "kT = 10 eV": {"value": 1.1e-13, "with_the_methods'_highest_and_lowest_ionisation_energies": [1.1e-13, 1.1e-13]}}, "on_G₀W₀'s_levels": {"G₀W₀_levels_[binding_eV,kinetic_eV,electrons,make-up]": [[11.1, 18.9, 2, "100% Br 4p"], [11.2, 23.3, 4, "90% Br 4p"], [11.6, 23.6, 2, "88% Br 4p"], [12.0, 21.2, 4, "88% Br 4p"], [12.8, 24.8, 4, "69% Br 4p, 25% Nb 4d"], [13.0, 23.2, 2, "81% Br 4p"], [13.9, 57.8, 2, "54% O 2p, 25% Nb 4d"], [14.0, 48.3, 4, "55% O 2p, 32% Nb 4d"], [24.4, 14.7, 6, "91% Br 4s"], [28.0, 84.6, 2, "79% O 2s"], [44.6, 45.3, 6, "95% Nb 4p", "DFT's"], [69.7, 31.1, 2, "96% Nb 4s", "DFT's"], [524.4, 793.8, 2, "100% O 1s", "DFT's"]], "BEB_cross_section_Å²": {"12 eV": 0.349, "15 eV": 3.11, "20 eV": 7.68, "30 eV": 13.2, "50 eV": 17.2, "70 eV": 17.8, "100 eV": 17.0, "200 eV": 13.2, "500 eV": 7.58, "1000 eV": 4.56}, "its_peak": {"eV": 68, "Å²": 17.8}, "BEB_rate_coefficient_for_Maxwellian_electrons_m³_per_s": {"kT = 2 eV": 4e-16, "kT = 3 eV": 3.8e-15, "kT = 5 eV": 2.6e-14, "kT = 10 eV": 1.3e-13}, "agreement": "Its first level, at 11.05 eV, is 1% below ωB97M-V's vertical ionisation energy without its spin–orbit shift. Its peak is 15% above that on Hartree–Fock's levels, and its rate at kT = 3 eV is 40% above theirs."}, "in_ωB97M-V": {"dipole_moment_D": 1.09, "mean_polarisability_Å³": 16.0}, "atoms_in_ωB97X-D3(BJ)_Å": "Nb 0.000 0.000 0.000; O 0.396 -1.616 0.090; Br 0.122 0.655 -2.319; Br 1.593 1.226 1.333; Br -2.238 0.261 0.864", "run_times": ["ωB97X-D3(BJ) relaxations of a neutral species, with its vibrations, and its single points in four functionals and with spin–orbit coupling, and its ions at that structure, its Hartree–Fock orbitals and its dipole in small fields, in PySCF (5 atoms): 1,022 s on 8 vCPUs (AMD EPYC).", "ωB97X-D3(BJ) single points of a neutral and its cation, with the neutral's Hartree–Fock orbitals and G0W0 levels, in PySCF (5 atoms): 171 s on 4 vCPUs (AMD EPYC)."]}